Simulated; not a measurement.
{"formula": "InAlP2", "space_group": "P-4m2", "property": "point defect", "of": {"defect": "Si on Al's site"}, "method": {"name": "HSE06 supercell at one k-point, with the atoms relaxed from where r²SCAN left them after a search in PBEsol, and corrected for its size, with r²SCAN's changes of energy in a larger supercell of 96 atoms", "program": "VASP 6.6.1, with our DFT code for the band gap and the permittivities, and pydefect 0.10.1 for the correction", "known_error": "Twenty donors' levels were 0.13 eV from measured ones on average, but the eight deeper than 0.1 eV were 0.3 off and the worst 1.2; those tests had no larger supercell and no relaxation in the hybrid."}, "notes": ["Charges from +1 to −1 were calculated, in a supercell of 48 atoms whose images lie 10.6 Å apart. There, at one mean-value k-point, away from Γ, VASP relaxed eight defect structures with PBEsol, and then, with r²SCAN, the best at each charge that the defect held. A relaxation stops, often at its first step in the second functional, once it is predicted to gain under 4 meV more in the first or 8 meV in the second, and that gain is counted. One that runs out of steps may have up to 50 meV left. The size correction (after Kumagai and Oba) uses a static permittivity of 10.9.", "Only the nearest neighbours are listed, so longer bonds may be left out.", "A shallow level's depth isn't the hybrid's own, since the model takes its mass and permittivity from the study in r²SCAN.", "The remaining notes are on the crystal's structure and ground state.", "The gap in r²SCAN is typically 20 to 30% too narrow, by our tests."], "caution": "Some of these results are doubtful; see the notes after them.", "values": {"host_band_gap_eV": 2.27, "stable_charges": [1, 0], "further_charges_may_be_stable": true, "transition_levels": [{"charges": "+1/0", "above_valence_band_eV": 2.22, "below_conduction_band_eV": 0.05, "kind": "shallow donor"}]}, "structure": {"cell": {"a": 4.017, "c": 5.693}, "sites": [["In", "1a", 0, 0, 0], ["Al", "1c", 0.5, 0.5, 0.5], ["P", "2g", 0, 0.5, 0.2725]], "relaxed_in": "r²SCAN", "starting_structure": "a calculated one, made by putting other elements into a structure from the Materials Project or the Crystallography Open Database and relaxing it with the learned potential PET-OMat"}, "ground_state": {"method": "r²SCAN", "program": "our DFT code", "energy_above_hull_meV_per_atom": 14, "magnetic_order": "none"}, "notes_on_the_results": {"notes": ["VASP then relaxed the perfect cell and four of the defect's structures in HSE06, on the same lattice. The perfect cell's atoms hardly moved. The valence-band top is the perfect cell's highest level, moved by r²SCAN's step from its k-point to the true top, and the gap of 2.3 eV is HSE06's by our DFT code.", "With r²SCAN, VASP also relaxed the states that are stable or nearly so in a larger supercell, of 96 atoms whose images lie 13.9 Å apart, and corrected them likewise. That changed their energies by −0.01 eV at +1, +0.18 eV at 0 and +0.18 eV at −1. HSE06 wasn't run in that cell, and its energies at those charges are given the same changes. A still larger cell might move a level by up to as much again, either way.", "As the Fermi level rises through the gap, the defect's charge goes from +1 to 0. (+1/0) is shallow: no deeper state of its electron was found, and a hydrogen-like model with a calculated band mass of 0.42 free-electron masses binds it by roughly 0.048 eV. No negative state was found to be stable in the gap (but no starting structure put a second electron into the first one's distortion).", "Counting from the valence-band top, the study from r²SCAN's energies, in the same gap, has (+1/0) at 2.19 eV. That study's energy at a charge of 0 isn't plain r²SCAN's, whose self-interaction tends to spread a carrier. The trapped electron's energy is taken from its orbital, as calculated in the same structure without that carrier. Not all of that study's levels are settled.", "At a charge of +1, it has 4 P at 2.30 Å, where Al had 4 P at 2.39 Å.", "The defect's own relaxation in HSE06 gained 0.00 eV at +1, 0.08 eV at 0 and 0.01 eV at −1.", "The remaining notes are on the crystal's structure and ground state.", "Another structure of this formula, one from Alexandria in space group I-42d, lies 14 meV per atom below the crystal."]}, "run_times": {"this_property": ["Our DFT code, r²SCAN single point (4 atoms, 96 k-points): 8 s on 4 vCPUs (Intel Xeon Platinum 8259CL).", "Our DFT code, HSE06 single point with band energies (4 atoms, 108 k-points, bands at 2 k-points): 9 s on 16 vCPUs (AMD EPYC).", "Our DFT code, r²SCAN single point with band energies (4 atoms, 245 k-points, bands at 4 k-points): 7 s on 4 vCPUs (AMD EPYC 7R43).", "Our DFT code, r²SCAN DFPT Γ-point phonons, permittivity and Born charges with their ground state (4 atoms, 150 k-points, 700-point k-mesh for the density and further k-points of its own for the field's response): 51 s on 4 vCPUs (Intel Xeon).", "pydefect, finite-size charge corrections, 16 runs: 2 s each on 4 vCPUs (AMD EPYC), summing to 32 s.", "Its runs, timed or not, include those on the perfect crystal, and the semilocal search for the defect's structures."]}}